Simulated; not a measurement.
{"formula": "La2Pd4GaSn", "space_group": "P-3m1", "property": "Bader charges", "method": {"name": "r²SCAN, with Bader's analysis of the density", "program": "our DFT code", "known_error": "In our tests on over 100 crystals, our DFT code's and VASP's mean charges of an element differed by 0.01 e in the median, and by about 0.3 e at most, in perchlorates, where our DFT code's match a calculation with all the electrons."}, "notes": ["A Bader charge is not an oxidation state: in a salt it's usually smaller, and in an alloy it also counts how the atoms share the space.", "Our own script averages the atoms' charges, and gives any maximum of the density on a bond between two like atoms of a non-metal or metalloid to those atoms.", "Electrons between the atoms, as in an electride, count as an atom's unless the density has a maximum there.", "The values leave out spin–orbit coupling."], "structure": {"cell": {"a": 4.553, "c": 9.538}, "sites": [["La", "2d", "1/3", "2/3", 0.2459], ["Pd", "2d", "1/3", "2/3", 0.5778], ["Pd", "2d", "1/3", "2/3", 0.9342], ["Ga", "1a", 0, 0, 0], ["Sn", "1b", 0, 0, 0.5]], "relaxed_in": "r²SCAN", "starting_structure": "a calculated one from the Open Quantum Materials Database"}, "values": {"mean_charges_e": {"La": 1.57, "Pd": -0.84, "Ga": 0.14, "Sn": 0.09}, "mean_basin_volumes_Å3": {"La": 21.7, "Pd": 21.6, "Ga": 18.4, "Sn": 23.0}}, "ground_state": {"method": "r²SCAN", "program": "our DFT code", "energy_above_hull_meV_per_atom": 48, "magnetic_order": "none"}, "run_times": {"this_property": ["Our DFT code, r²SCAN single point with Bader charges (8 atoms, 576 k-points): 25 s on 4 vCPUs (AMD EPYC)."]}}